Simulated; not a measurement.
{"formula": "Na5AcO4", "space_group": "C2/m", "property": "spin–orbit splittings at the band edges", "method": {"name": "r²SCAN with spin–orbit coupling", "program": "dft", "known_error": "In our tests on 11 semiconductors with no atom heavier than tellurium, r²SCAN's split-off energies were typically 5% under the measured ones (in Carrier and Wei, arXiv:cond-mat/0403409), while its gaps are usually too narrow, and its spin splittings have had only one test against measurement (Sakano et al., arXiv:1205.3005)."}, "notes": ["The bands, and so the gap, were made self-consistent with spin–orbit coupling, with no atom moved.", "The crystal has an inversion, which with time reversal keeps every level twofold, so no band's spins are split.", "Coordinates of k are in the reciprocal axes of the conventional cell.", "The remaining notes are on the crystal's structure and ground state.", "The gap in r²SCAN is typically 20 to 30% too narrow, by our tests."], "structure": {"cell": {"a": 12.507, "b": 3.743, "c": 6.409, "beta": 102.06}, "sites": [["Na", "2a", 0, 0, 0], ["Na", "4i", 0.2648, 0, 0.3367], ["Na", "4i", 0.3329, 0, 0.9634], ["Ac", "2c", 0, 0, 0.5], ["O", "4i", 0.1467, 0, 0.8297], ["O", "4i", 0.3968, 0, 0.6568]], "relaxed_in": "r²SCAN", "starting_structure": "a calculated one from the Alexandria database"}, "values": {"r²SCAN_gap_without_the_coupling_eV": 2.71, "r²SCAN_gap_with_the_coupling_eV": 2.65, "valence_top_at": "near k = (0.63, 0.23, −0.31)", "conduction_bottom_at": "Γ", "valence_spin_splitting_meV": 0, "valence_spin_splitting_coefficient_α_eV_Å": 0, "conduction_spin_splitting_meV": 0, "conduction_spin_splitting_coefficient_α_eV_Å": 0}, "ground_state": {"method": "r²SCAN", "program": "dft", "energy_above_hull_meV_per_atom": 63, "magnetic_order": "none"}, "notes_on_the_results": {"notes": ["Without the coupling, neither edge is a threefold level that lies clear of the other bands, so no split-off energy is given."]}, "run_times": {"this_property": ["r²SCAN+SOC single point with band energies (10 atoms, 72 k-points, with a search for the band edges over many further k-points): 2.5 min on 16 vCPUs (Intel Xeon)."]}}